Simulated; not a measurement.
{"formula": "MnB4O7", "space_group": "Cmcm", "property": "infrared spectrum", "method": {"name": "r²SCAN+U (U = 1.7 eV on Mn), from the harmonic vibrations at Γ and the Born charges, with those charges from Berry phases, and with the electronic permittivity in HSE06", "program": "dft", "known_error": "In our tests of r²SCAN on 200 measured infrared and Raman lines of 41 crystals, half of the frequencies were within 1.6% and nine in ten within 7%, soft ones worst, but no intensity was compared with a measurement; none of those tests was on a magnet."}, "notes": ["In our tests HSE06's electronic permittivity was 5% below the measured one in MnO, and 7 to 25% below PBEsol+U's in four oxides.", "By symmetry, the optical modes are 10Ag + 11B1g + 7B2g + 8B3g, seen in Raman spectra alone; 8B1u + 10B2u + 9B3u, seen in infrared spectra alone; and 6Au, seen in neither.", "The magnetic order has less symmetry than the atoms, and the modes are averaged over its domains, so any splitting that it causes is left out.", "The lines are at their harmonic, transverse frequencies. Stability away from Γ wasn't calculated. Intensities are areas, averaged over directions and for a mole of the formula as it's written. A relative one has the largest as 100, and is null where symmetry forbids the line. Brackets give the direction of the field that is absorbed. Only the main shares of the kinetic energy are given. A line with no motion named may still stretch bonds.", "The remaining notes are on the crystal's structure and ground state.", "A real form can lie above another if it is made at high pressure or temperature. DFT can also misrank two forms, as r²SCAN puts rutile above anatase, and hcp Co above bcc.", "In our tests on oxides of divalent Mn or Ni, the gap in r²SCAN with a U was mostly too narrow, by up to 1.8 eV.", "r²SCAN+U can choose the wrong magnetic order, or give one to a crystal that really has none."], "caution": "Some of these results are doubtful; see the notes after them.", "structure": {"cell": {"a": 10.888, "b": 6.65, "c": 5.191}, "sites": [["Mn", "4c", 0, 0.2223, 0.25], ["B", "8e", 0.293, 0, 0], ["B", "8g", 0.1194, 0.7966, 0.25], ["O", "4c", 0, 0.9015, 0.25], ["O", "8g", 0.2156, 0.9737, 0.25], ["O", "16h", 0.1331, 0.3222, 0.5234]], "relaxed_in": "r²SCAN+U (U = 1.7 eV on Mn)", "starting_structure": "a calculated one from the Materials Project"}, "values": {"infrared_active_lines": 27, "strongest_line_cm-1": 1154, "its_intensity_km_per_mol": 2009, "total_intensity_km_per_mol": 11953, "highest_polar_longitudinal_frequency_cm-1": 1363, "lines": [{"frequency_cm-1": 165, "symmetry": "B1g", "relative_intensity": null, "raman_active": true, "kinetic_energy": "Mn 73%, O 22%"}, {"frequency_cm-1": 172, "symmetry": "B3g", "relative_intensity": null, "raman_active": true, "kinetic_energy": "Mn 85%"}, {"frequency_cm-1": 184, "symmetry": "Ag", "relative_intensity": null, "raman_active": true, "kinetic_energy": "Mn 97%"}, {"frequency_cm-1": 200, "symmetry": "B2u (∥ b)", "relative_intensity": 5, "raman_active": false, "kinetic_energy": "Mn 70%, O 24%"}, {"frequency_cm-1": 205, "symmetry": "B1u (∥ c)", "relative_intensity": 12, "raman_active": false, "kinetic_energy": "Mn 55%, O 41%"}, {"frequency_cm-1": 214, "symmetry": "B2g", "relative_intensity": null, "raman_active": true, "kinetic_energy": "O 84%, B 16%"}, {"frequency_cm-1": 237, "symmetry": "B3u (∥ a)", "relative_intensity": 9, "raman_active": false, "kinetic_energy": "Mn 71%, O 23%"}, {"frequency_cm-1": 261, "symmetry": "B1g", "relative_intensity": null, "raman_active": true, "kinetic_energy": "O 73%, Mn 21%"}, {"frequency_cm-1": 270, "symmetry": "B1u (∥ c)", "relative_intensity": 0, "raman_active": false, "kinetic_energy": "O 91%"}, {"frequency_cm-1": 307, "symmetry": "B3g", "relative_intensity": null, "raman_active": true, "kinetic_energy": "O 89%"}, {"frequency_cm-1": 314, "symmetry": "Au", "relative_intensity": null, "raman_active": false, "kinetic_energy": "O 91%"}, {"frequency_cm-1": 317, "symmetry": "Ag", "relative_intensity": null, "raman_active": true, "kinetic_energy": "O 77%, B 22%"}, {"frequency_cm-1": 344, "symmetry": "B1u (∥ c)", "relative_intensity": 0, "raman_active": false, "kinetic_energy": "O 75%"}, {"frequency_cm-1": 367, "symmetry": "B1g", "relative_intensity": null, "raman_active": true, "kinetic_energy": "O 63%, B 33%"}, {"frequency_cm-1": 374, "symmetry": "B2u (∥ b)", "relative_intensity": 0, "raman_active": false, "kinetic_energy": "O 91%"}, {"frequency_cm-1": 388, "symmetry": "B2g", "relative_intensity": null, "raman_active": true, "kinetic_energy": "O 64%, B 36%"}, {"frequency_cm-1": 438, "symmetry": "B3g", "relative_intensity": null, "raman_active": true, "kinetic_energy": "O 80%"}, {"frequency_cm-1": 442, "symmetry": "B3g", "relative_intensity": null, "raman_active": true, "kinetic_energy": "O 95%"}, {"frequency_cm-1": 447, "symmetry": "B3u (∥ a)", "relative_intensity": 2, "raman_active": false, "kinetic_energy": "O 93%"}, {"frequency_cm-1": 452, "symmetry": "Au", "relative_intensity": null, "raman_active": false, "kinetic_energy": "O 89%"}, {"frequency_cm-1": 462, "symmetry": "Ag", "relative_intensity": null, "raman_active": true, "kinetic_energy": "O 77%, B 23%"}, {"frequency_cm-1": 468, "symmetry": "B1g", "relative_intensity": null, "raman_active": true, "kinetic_energy": "O 74%, B 26%"}, {"frequency_cm-1": 498, "symmetry": "B2g", "relative_intensity": null, "raman_active": true, "kinetic_energy": "O 80%, B 20%"}, {"frequency_cm-1": 524, "symmetry": "B3u (∥ a)", "relative_intensity": 0, "raman_active": false, "kinetic_energy": "O 95%"}, {"frequency_cm-1": 528, "symmetry": "B2u (∥ b)", "relative_intensity": 1, "raman_active": false, "kinetic_energy": "O 89%"}, {"frequency_cm-1": 539, "symmetry": "B1u (∥ c)", "relative_intensity": 19, "raman_active": false, "kinetic_energy": "O 69%, B 31%", "motion": "stretches B–O"}, {"frequency_cm-1": 541, "symmetry": "B2g", "relative_intensity": null, "raman_active": true, "kinetic_energy": "O 64%, B 36%"}, {"frequency_cm-1": 547, "symmetry": "Ag", "relative_intensity": null, "raman_active": true, "kinetic_energy": "O 96%"}, {"frequency_cm-1": 554, "symmetry": "Au", "relative_intensity": null, "raman_active": false, "kinetic_energy": "O 67%, B 33%"}, {"frequency_cm-1": 556, "symmetry": "B1g", "relative_intensity": null, "raman_active": true, "kinetic_energy": "B 66%, O 34%", "motion": "stretches B–O"}, {"frequency_cm-1": 605, "symmetry": "B1u (∥ c)", "relative_intensity": 31, "raman_active": false, "kinetic_energy": "B 52%, O 47%"}, {"frequency_cm-1": 617, "symmetry": "Ag", "relative_intensity": null, "raman_active": true, "kinetic_energy": "O 85%"}, {"frequency_cm-1": 622, "symmetry": "B2u (∥ b)", "relative_intensity": 9, "raman_active": false, "kinetic_energy": "O 85%, B 15%"}, {"frequency_cm-1": 625, "symmetry": "B1g", "relative_intensity": null, "raman_active": true, "kinetic_energy": "O 80%, B 20%"}, {"frequency_cm-1": 640, "symmetry": "B3g", "relative_intensity": null, "raman_active": true, "kinetic_energy": "B 65%, O 35%"}, {"frequency_cm-1": 649, "symmetry": "B2g", "relative_intensity": null, "raman_active": true, "kinetic_energy": "O 51%, B 49%", "motion": "stretches B–O"}, {"frequency_cm-1": 654, "symmetry": "B3u (∥ a)", "relative_intensity": 41, "raman_active": false, "kinetic_energy": "B 63%, O 37%"}, {"frequency_cm-1": 683, "symmetry": "B2u (∥ b)", "relative_intensity": 48, "raman_active": false, "kinetic_energy": "B 65%, O 35%", "motion": "stretches B–O"}, {"frequency_cm-1": 693, "symmetry": "B1u (∥ c)", "relative_intensity": 40, "raman_active": false, "kinetic_energy": "O 66%, B 34%"}, {"frequency_cm-1": 694, "symmetry": "Au", "relative_intensity": null, "raman_active": false, "kinetic_energy": "O 58%, B 42%", "motion": "stretches B–O"}, {"frequency_cm-1": 705, "symmetry": "Ag", "relative_intensity": null, "raman_active": true, "kinetic_energy": "B 51%, O 49%"}, {"frequency_cm-1": 722, "symmetry": "B3u (∥ a)", "relative_intensity": 0, "raman_active": false, "kinetic_energy": "O 59%, B 41%"}, {"frequency_cm-1": 730, "symmetry": "B1g", "relative_intensity": null, "raman_active": true, "kinetic_energy": "O 87%"}, {"frequency_cm-1": 739, "symmetry": "B2u (∥ b)", "relative_intensity": 11, "raman_active": false, "kinetic_energy": "O 72%, B 28%"}, {"frequency_cm-1": 748, "symmetry": "B3g", "relative_intensity": null, "raman_active": true, "kinetic_energy": "O 97%"}, {"frequency_cm-1": 773, "symmetry": "Ag", "relative_intensity": null, "raman_active": true, "kinetic_energy": "O 84%, B 15%", "motion": "stretches B–O"}, {"frequency_cm-1": 781, "symmetry": "B2u (∥ b)", "relative_intensity": 22, "raman_active": false, "kinetic_energy": "O 69%, B 31%"}, {"frequency_cm-1": 792, "symmetry": "B3u (∥ a)", "relative_intensity": 29, "raman_active": false, "kinetic_energy": "O 87%", "motion": "stretches B–O"}, {"frequency_cm-1": 867, "symmetry": "B3u (∥ a)", "relative_intensity": 80, "raman_active": false, "kinetic_energy": "O 62%, B 38%", "motion": "stretches B–O"}, {"frequency_cm-1": 886, "symmetry": "B1g", "relative_intensity": null, "raman_active": true, "kinetic_energy": "O 70%, B 30%", "motion": "stretches B–O"}, {"frequency_cm-1": 905, "symmetry": "Ag", "relative_intensity": null, "raman_active": true, "kinetic_energy": "O 63%, B 36%"}, {"frequency_cm-1": 933, "symmetry": "B3g", "relative_intensity": null, "raman_active": true, "kinetic_energy": "O 60%, B 40%", "motion": "stretches B–O"}, {"frequency_cm-1": 967, "symmetry": "Au", "relative_intensity": null, "raman_active": false, "kinetic_energy": "O 64%, B 36%", "motion": "stretches B–O"}, {"frequency_cm-1": 978, "symmetry": "B1g", "relative_intensity": null, "raman_active": true, "kinetic_energy": "B 56%, O 44%", "motion": "stretches B–O"}, {"frequency_cm-1": 1028, "symmetry": "B1g", "relative_intensity": null, "raman_active": true, "kinetic_energy": "B 75%, O 25%", "motion": "stretches B–O"}, {"frequency_cm-1": 1037, "symmetry": "B1u (∥ c)", "relative_intensity": 10, "raman_active": false, "kinetic_energy": "B 60%, O 40%", "motion": "stretches B–O"}, {"frequency_cm-1": 1039, "symmetry": "B2g", "relative_intensity": null, "raman_active": true, "kinetic_energy": "B 55%, O 45%", "motion": "stretches B–O"}, {"frequency_cm-1": 1041, "symmetry": "B2u (∥ b)", "relative_intensity": 9, "raman_active": false, "kinetic_energy": "B 82%, O 18%", "motion": "stretches B–O"}, {"frequency_cm-1": 1062, "symmetry": "B3u (∥ a)", "relative_intensity": 0, "raman_active": false, "kinetic_energy": "B 63%, O 36%", "motion": "stretches B–O"}, {"frequency_cm-1": 1064, "symmetry": "Ag", "relative_intensity": null, "raman_active": true, "kinetic_energy": "B 79%, O 21%", "motion": "stretches B–O"}, {"frequency_cm-1": 1084, "symmetry": "B2u (∥ b)", "relative_intensity": 8, "raman_active": false, "kinetic_energy": "B 82%, O 18%", "motion": "stretches B–O"}, {"frequency_cm-1": 1090, "symmetry": "B1u (∥ c)", "relative_intensity": 88, "raman_active": false, "kinetic_energy": "B 81%, O 19%", "motion": "stretches B–O"}, {"frequency_cm-1": 1151, "symmetry": "B2g", "relative_intensity": null, "raman_active": true, "kinetic_energy": "B 90%", "motion": "stretches B–O"}, {"frequency_cm-1": 1154, "symmetry": "B2u (∥ b)", "relative_intensity": 100, "raman_active": false, "kinetic_energy": "B 54%, O 46%", "motion": "stretches B–O"}, {"frequency_cm-1": 1164, "symmetry": "Au", "relative_intensity": null, "raman_active": false, "kinetic_energy": "B 69%, O 31%", "motion": "stretches B–O"}, {"frequency_cm-1": 1178, "symmetry": "B1g", "relative_intensity": null, "raman_active": true, "kinetic_energy": "B 71%, O 29%", "motion": "stretches B–O"}, {"frequency_cm-1": 1182, "symmetry": "Ag", "relative_intensity": null, "raman_active": true, "kinetic_energy": "B 54%, O 46%", "motion": "stretches B–O"}, {"frequency_cm-1": 1189, "symmetry": "B3g", "relative_intensity": null, "raman_active": true, "kinetic_energy": "B 65%, O 34%", "motion": "stretches B–O"}, {"frequency_cm-1": 1195, "symmetry": "B3u (∥ a)", "relative_intensity": 20, "raman_active": false, "kinetic_energy": "O 54%, B 46%", "motion": "stretches B–O"}]}, "ground_state": {"method": "r²SCAN+U", "program": "dft", "energy_above_hull_meV_per_atom": 31, "magnetic_order": "antiferromagnetic"}, "notes_on_the_results": {"notes": ["The second strongest line, at 1090 cm⁻¹, is 88% as strong as the strongest, so a small error could make them change places.", "The Born charges, as means over directions and each element's atoms, are 2.43 for Mn, 2.55 for B and −1.81 for O.", "The remaining notes are on the crystal's structure and ground state.", "The crystal lies 31 meV per atom above another structure of this formula, one from the Materials Project in space group Pbca."]}, "run_times": {"this_property": ["r²SCAN+U finite-difference Γ-point phonons with their ground state (48 atoms, 32 k-points, spin-polarised): 36 min on 16 vCPUs (AMD EPYC).", "r²SCAN+U single point with Berry-phase polarisation, 41 runs (48 atoms, 48 k-points, spin-polarised): 94 s to 4.0 min each on 16 vCPUs (AMD EPYC), summing to 2.0 h.", "HSE06 single point (48 atoms, 8 k-points, spin-polarised): 2.1 min on 16 vCPUs (AMD EPYC).", "HSE06 DFPT permittivity and Born charges with their ground state (48 atoms, 8 k-points, spin-polarised): 10 min on 32 vCPUs (AMD EPYC).", "Together these used 48 vCPU-hours."]}}